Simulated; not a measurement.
{"formula": "CsCaBiCl6", "space_group": "P312", "property": "refractive index and optical absorption", "method": {"name": "r²SCAN with spin–orbit coupling, by independent particles, with the shift that would give HSE06's gap without the coupling, and without excitons, local fields or phonons", "program": "dft", "known_error": "In our tests it missed 15 measured gaps of compounds of Tl, Pb or Bi by 0.4 eV on average, mostly too low, and eight refractive indices were 4% too high."}, "notes": ["Each transition is smeared by 0.1 eV, which limits how well an onset is placed.", "The remaining notes are on the crystal's structure and ground state.", "Without spin–orbit coupling, the gap in r²SCAN+rVV10 of a compound of Pb, Bi or Po can be far wider than the real one, as it is in PbTe and Bi₂Te₃.", "With spin–orbit coupling a gap in r²SCAN+rVV10 is usually too narrow, so it needn't be nearer the real one than the gap without."], "structure": {"cell": {"a": 7.129, "c": 7.372}, "sites": [["Cs", "1a", 0, 0, 0], ["Ca", "1d", "1/3", "2/3", 0.5], ["Bi", "1f", "2/3", "1/3", 0.5], ["Cl", "6l", 0.3794, 0.0011, 0.7122]], "relaxed_in": "r²SCAN+rVV10", "starting_structure": "a calculated one from the Alexandria database"}, "values": {"refractive_index_at_long_wavelengths": 1.76, "electronic_permittivity": 3.1, "refractive_index_at_589_nm": 1.82, "refractive_index_at_589_nm_by_polarisation": {"across c": 1.82, "along c": 1.81}, "birefringence_at_long_wavelengths": 0.014, "birefringence_at_589_nm": 0.017, "abbe_number": 17, "onset_of_direct_absorption_at_1_per_μm_eV": 3.91, "onset_above_band_gap_eV": 0.02, "onset_of_direct_absorption_at_10_per_μm_eV": 3.95, "direct_absorption_at_589_nm_per_μm": 0, "efficiency_of_an_ideal_solar_cell_0.5_μm_thick_by_direct_absorption_percent": 0.1}, "ground_state": {"method": "r²SCAN+rVV10", "program": "dft", "energy_above_hull_meV_per_atom": 38, "magnetic_order": "none"}, "notes_on_the_results": {"notes": ["Every transition is moved up by 0.54 eV, which without the coupling would make the least direct gap 5.12 eV, as in HSE06. The coupling narrows r²SCAN's least direct gap by 1.21 eV, to 3.37 eV, which the shift makes 3.91 eV. It narrows r²SCAN's band gap by 1.20 eV, and the same change turns the 5.09 eV in HSE06 into 3.89 eV.", "All polarisations reach 1 per μm together, at 3.91 eV.", "Up to 11 eV, the mean ε₂, smoothed by 0.1 eV, has peaks of 3.4 at 4.1 eV, 3.7 at 6.0 eV, 3.7 at 7.5 eV and 2.6 at 8.3 eV.", "Without the coupling, by the same functional and shift, absorption would reach 1 per μm at 5.12 eV, which is 0.03 eV above its band gap of 5.09 eV; the spread between polarisations would be 0.08 eV; the index at 589 nm would be 1.78; the Abbe number would be 24.7; a film's efficiency would be 0.0%."]}, "run_times": {"this_property": ["r²SCAN single point, 2 runs (9 atoms): 8 s (48 k-points) and 18 s (150 k-points) on 4 vCPUs (Intel Xeon).", "r²SCAN single point with band energies, 3 runs (9 atoms, 48 k-points): from 11 s (bands at 7 k-points) to 18 s (bands at 35 k-points) on 4 vCPUs (Intel Xeon), summing to 42 s.", "HSE06 single point with band energies (9 atoms, 3×3×3 k-mesh, bands at 5 k-points): 29 s on 16 vCPUs (Intel Xeon).", "r²SCAN+SOC single point with band energies (9 atoms, 48 k-points, with a search for the band edges over many further k-points): 10 s on 16 vCPUs (Intel Xeon).", "r²SCAN+SOC single point with independent-particle optics (9 atoms, 4×4×4 k-mesh, 16×16×16 k-mesh for the optics, 198 bands): 7.8 min on 16 vCPUs (Intel Xeon).", "r²SCAN single point with independent-particle optics (9 atoms, 4×4×4 k-mesh, 16×16×16 k-mesh for the optics, 99 bands): 41 s on 16 vCPUs (AMD EPYC).", "r²SCAN single point with independent-particle optics (9 atoms, 4×4×4 k-mesh, 99 bands, k·p interpolation between the k-points): 32 s on 4 vCPUs (Intel Xeon).", "Together these used 2.5 vCPU-hours."]}}